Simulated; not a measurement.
{"series": "a proton's hop in amorphous Al₂O₃, towards the channel's middle, in a stack of amorphous Al₂O₃ on bixbyite In₂O₃(001), by its depth at interface 2, bixbyite In₂O₃(001) over amorphous Al₂O₃", "what_changes": "its depth, and with it the local bonds and strain, which differ from site to site", "about": "These values are gathered from the members' own records, and the series may have further members that aren't given here. A pair of members is compared in the methods that have both. The methods disagree on it if two put it in opposite orders, each by more than any stated margin, and it's otherwise too close to tell if one is within that margin. Signs are counted likewise. A percentage is null where the mean size is within the margin. Agreement between methods doesn't show that they're right.", "quantities": [{"quantity": "the barrier from the start, in eV", "methods_and_checks": ["Plane-wave PAW DFT, with waves that fade out about a cutoff of 510 eV and end at 561, the one k-point (¼, ¼, ¼) and 0.01 eV of Gaussian smearing. A learned potential proposed each route, and r²SCAN and HSE06 each relaxed its ends and its elastic band, unless a member's note says otherwise. The other hybrids are single points on HSE06's path, and the other functionals on r²SCAN's. Each member has its own lowest route, so the partner atoms can differ, as well as what the series changes. A route has a start and an end. Each is this route's own local minimum, with the reactants or the products side by side, and their lowest form can lie well under it. Against 10 measured activation energies of H₂'s reaction with dangling bonds and of the H's loss, with zero-point terms, HSE06 was 0.35 eV off on average (16% of their size). That missed our marks, but beat predicting no change between like cases. The others' mean misses were: HISS 0.36 eV (17%), r²SCAN 0.39 eV (18%). At the Si and Ge of a channel, its barriers counted from H₂ in the gas were on average 0.33 eV too low (21%), and its energies to free an H atom 0.48 eV too high (18%). Some of the measured barriers count from H₂ dissolved in the oxide, which could move that first error by 0.1 eV (6%) either way. Those are all in Si, SiGe, SiC or SiO₂, and no other material's, passivant's or step's energy was checked. On amorphous Al₂O₃ on bixbyite In₂O₃(001): The disorder of so small a cell leaves a built-in field of about 0.5 V/nm in the film, in HSE06, which shifts its levels with depth."], "members": [{"member": "at a depth of 0.0 Å (O177, which was bonded to two Al and two In)", "note": "In r²SCAN another route's end, with the products placed otherwise, lies 0.11 eV under this one's, so the barrier from there is that much higher.", "HSE06": 0.12, "HISS": 0.15, "r²SCAN": 0.11}, {"member": "at a depth of 1.1 Å (O167, which was bonded to three Al and one In)", "HSE06": 0.25, "HISS": 0.35, "r²SCAN": 0.21}, {"member": "at a depth of 1.9 Å (O111, which was bonded to three Al)", "HSE06": 0.33, "HISS": 0.43, "r²SCAN": 0.28}, {"member": "at a depth of 3.1 Å (O186, which was bonded to three Al)", "note": "In HSE06 and r²SCAN an atom over 5 Å away moves by over 0.4 Å between the ends, so the energies may include a change in the stack itself. In r²SCAN the program warned that an end may lie above its minimum, which would make the barrier from it too low. In r²SCAN another route's end, with the products placed otherwise, lies 0.31 eV under this one's, so the barrier from there is that much higher.", "HSE06": 0.63, "HISS": 0.73, "r²SCAN": 0.51}, {"member": "at a depth of 5.1 Å (O222, which was bonded to three Al)", "note": "In r²SCAN another route's start, with the reactants placed otherwise, lies 0.17 eV under this one's, so the barrier from there is that much higher.", "HSE06": 0.49, "HISS": 0.51, "r²SCAN": 0.5}], "agreement": {"margin": 0.05, "all methods": {"on_each_member's_sign": {"agree": 5, "disagree": 0}, "on_each_pair's_order": {"agree": 9, "disagree": 0, "too_close_to_tell": 1}}, "HISS against HSE06": {"on_each_member's_sign": {"agree": 5, "disagree": 0}, "on_each_pair's_order": {"agree": 10, "disagree": 0}, "mean_difference": 0.07, "mean_absolute_difference_as_percent_of_the_mean_size": 19.2, "mean_absolute_difference_in_changes_between_members_as_percent_of_their_mean_size": 18.3}, "r²SCAN against HSE06": {"on_each_member's_sign": {"agree": 5, "disagree": 0}, "on_each_pair's_order": {"agree": 9, "disagree": 0, "too_close_to_tell": 1}, "mean_difference": -0.042, "mean_absolute_difference_as_percent_of_the_mean_size": 12.6, "mean_absolute_difference_in_changes_between_members_as_percent_of_their_mean_size": 23.8}}}, {"quantity": "the reverse barrier, in eV", "methods_and_checks": ["Plane-wave PAW DFT, with waves that fade out about a cutoff of 510 eV and end at 561, the one k-point (¼, ¼, ¼) and 0.01 eV of Gaussian smearing. A learned potential proposed each route, and r²SCAN and HSE06 each relaxed its ends and its elastic band, unless a member's note says otherwise. The other hybrids are single points on HSE06's path, and the other functionals on r²SCAN's. Each member has its own lowest route, so the partner atoms can differ, as well as what the series changes. A route has a start and an end. Each is this route's own local minimum, with the reactants or the products side by side, and their lowest form can lie well under it. Against 10 measured activation energies of H₂'s reaction with dangling bonds and of the H's loss, with zero-point terms, HSE06 was 0.35 eV off on average (16% of their size). That missed our marks, but beat predicting no change between like cases. The others' mean misses were: HISS 0.36 eV (17%), r²SCAN 0.39 eV (18%). At the Si and Ge of a channel, its barriers counted from H₂ in the gas were on average 0.33 eV too low (21%), and its energies to free an H atom 0.48 eV too high (18%). Some of the measured barriers count from H₂ dissolved in the oxide, which could move that first error by 0.1 eV (6%) either way. Those are all in Si, SiGe, SiC or SiO₂, and no other material's, passivant's or step's energy was checked. On amorphous Al₂O₃ on bixbyite In₂O₃(001): The disorder of so small a cell leaves a built-in field of about 0.5 V/nm in the film, in HSE06, which shifts its levels with depth."], "members": [{"member": "at a depth of 0.0 Å (O177, which was bonded to two Al and two In)", "note": "In r²SCAN another route's end, with the products placed otherwise, lies 0.11 eV under this one's, so the barrier from there is that much higher.", "HSE06": 0.98, "HISS": 0.96, "r²SCAN": 1.0}, {"member": "at a depth of 1.1 Å (O167, which was bonded to three Al and one In)", "HSE06": 0.38, "HISS": 0.43, "r²SCAN": 0.37}, {"member": "at a depth of 1.9 Å (O111, which was bonded to three Al)", "HSE06": 0.8, "HISS": 0.89, "r²SCAN": 0.77}, {"member": "at a depth of 3.1 Å (O186, which was bonded to three Al)", "note": "In HSE06 and r²SCAN an atom over 5 Å away moves by over 0.4 Å between the ends, so the energies may include a change in the stack itself. In r²SCAN the program warned that an end may lie above its minimum, which would make the barrier from it too low. In r²SCAN another route's end, with the products placed otherwise, lies 0.31 eV under this one's, so the barrier from there is that much higher.", "HSE06": 0.66, "HISS": 0.71, "r²SCAN": 0.66}, {"member": "at a depth of 5.1 Å (O222, which was bonded to three Al)", "note": "In r²SCAN another route's start, with the reactants placed otherwise, lies 0.17 eV under this one's, so the barrier from there is that much higher.", "HSE06": 0.37, "HISS": 0.42, "r²SCAN": 0.37}], "agreement": {"margin": 0.05, "all methods": {"on_each_member's_sign": {"agree": 5, "disagree": 0}, "on_each_pair's_order": {"agree": 9, "disagree": 0, "too_close_to_tell": 1}}, "HISS against HSE06": {"on_each_member's_sign": {"agree": 5, "disagree": 0}, "on_each_pair's_order": {"agree": 9, "disagree": 0, "too_close_to_tell": 1}, "mean_difference": 0.044, "mean_absolute_difference_as_percent_of_the_mean_size": 8.2, "mean_absolute_difference_in_changes_between_members_as_percent_of_their_mean_size": 13.4}, "r²SCAN against HSE06": {"on_each_member's_sign": {"agree": 5, "disagree": 0}, "on_each_pair's_order": {"agree": 9, "disagree": 0, "too_close_to_tell": 1}, "mean_difference": -0.004, "mean_absolute_difference_as_percent_of_the_mean_size": 1.9, "mean_absolute_difference_in_changes_between_members_as_percent_of_their_mean_size": 6.7}}}, {"quantity": "the reaction energy, in eV", "methods_and_checks": ["Plane-wave PAW DFT, with waves that fade out about a cutoff of 510 eV and end at 561, the one k-point (¼, ¼, ¼) and 0.01 eV of Gaussian smearing. A learned potential proposed each route, and r²SCAN and HSE06 each relaxed its ends and its elastic band, unless a member's note says otherwise. The other hybrids are single points on HSE06's path, and the other functionals on r²SCAN's. Each member has its own lowest route, so the partner atoms can differ, as well as what the series changes. A route has a start and an end. Each is this route's own local minimum, with the reactants or the products side by side, and their lowest form can lie well under it. Against 10 measured activation energies of H₂'s reaction with dangling bonds and of the H's loss, with zero-point terms, HSE06 was 0.35 eV off on average (16% of their size). That missed our marks, but beat predicting no change between like cases. The others' mean misses were: HISS 0.36 eV (17%), r²SCAN 0.39 eV (18%). At the Si and Ge of a channel, its barriers counted from H₂ in the gas were on average 0.33 eV too low (21%), and its energies to free an H atom 0.48 eV too high (18%). Some of the measured barriers count from H₂ dissolved in the oxide, which could move that first error by 0.1 eV (6%) either way. Those are all in Si, SiGe, SiC or SiO₂, and no other material's, passivant's or step's energy was checked. On amorphous Al₂O₃ on bixbyite In₂O₃(001): The disorder of so small a cell leaves a built-in field of about 0.5 V/nm in the film, in HSE06, which shifts its levels with depth."], "members": [{"member": "at a depth of 0.0 Å (O177, which was bonded to two Al and two In)", "note": "In r²SCAN another route's end, with the products placed otherwise, lies 0.11 eV under this one's, so the barrier from there is that much higher.", "HSE06": -0.87, "HISS": -0.81, "r²SCAN": -0.9}, {"member": "at a depth of 1.1 Å (O167, which was bonded to three Al and one In)", "HSE06": -0.13, "HISS": -0.09, "r²SCAN": -0.17}, {"member": "at a depth of 1.9 Å (O111, which was bonded to three Al)", "HSE06": -0.47, "HISS": -0.46, "r²SCAN": -0.48}, {"member": "at a depth of 3.1 Å (O186, which was bonded to three Al)", "note": "In HSE06 and r²SCAN an atom over 5 Å away moves by over 0.4 Å between the ends, so the energies may include a change in the stack itself. In r²SCAN the program warned that an end may lie above its minimum, which would make the barrier from it too low. In r²SCAN another route's end, with the products placed otherwise, lies 0.31 eV under this one's, so the barrier from there is that much higher.", "HSE06": -0.03, "HISS": 0.02, "r²SCAN": -0.16}, {"member": "at a depth of 5.1 Å (O222, which was bonded to three Al)", "note": "In r²SCAN another route's start, with the reactants placed otherwise, lies 0.17 eV under this one's, so the barrier from there is that much higher.", "HSE06": 0.12, "HISS": 0.09, "r²SCAN": 0.13}], "agreement": {"margin": 0.05, "all methods": {"on_each_member's_sign": {"agree": 4, "disagree": 0, "too_close_to_tell": 1}, "on_each_pair's_order": {"agree": 9, "disagree": 0, "too_close_to_tell": 1}}, "HISS against HSE06": {"on_each_member's_sign": {"agree": 4, "disagree": 0, "too_close_to_tell": 1}, "on_each_pair's_order": {"agree": 10, "disagree": 0}, "mean_difference": 0.026, "mean_absolute_difference_as_percent_of_the_mean_size": 11.7, "mean_absolute_difference_in_changes_between_members_as_percent_of_their_mean_size": 9.1}, "r²SCAN against HSE06": {"on_each_member's_sign": {"agree": 4, "disagree": 0, "too_close_to_tell": 1}, "on_each_pair's_order": {"agree": 9, "disagree": 0, "too_close_to_tell": 1}, "mean_difference": -0.04, "mean_absolute_difference_as_percent_of_the_mean_size": 13.6, "mean_absolute_difference_in_changes_between_members_as_percent_of_their_mean_size": 12.8}}}]}